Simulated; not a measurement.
{"formula": "W5Mo4Cr", "space_group": "P4/mmm", "property": "plasma frequency and Fermi velocity", "method": {"name": "r²SCAN", "program": "The DFT code and BoltzTraP2 26.3.1", "known_error": "In our tests on 28 metals, its plasma frequencies missed the measured ones by 13% in the median and were mostly too high, most of all in the magnets Fe and FeSn, at 1.7 and 2.6 times the measured."}, "notes": ["BoltzTraP2 interpolated the bands from 16082 irreducible k-points. The sums over the Fermi surface are at 300 K, without spin–orbit coupling. The plasma frequency is Drude's, unscreened. All electrons are taken to have one mean free path λ, which isn't calculated. Correlations that make electrons heavier are left out.", "The remaining notes are on the crystal's structure and ground state.", "r²SCAN puts the magnetic metals Cr, Fe and Co too low in energy beside many of their compounds, so one that has been made can seem unstable, most of all where that element is among its competing phases."], "values": {"plasma_frequency_eV": 6.0, "rms_fermi_velocity_1e5_m_per_s": 6.13, "resistivity_times_mean_free_path_1e-16_ohm_m2": 9.06, "lowest_plasma_frequency_eV": 5.59, "highest_plasma_frequency_eV": 6.19, "resistivity_times_mean_free_path_along_best_axis_1e-16_ohm_m2": 8.59, "resistivity_times_mean_free_path_along_worst_axis_1e-16_ohm_m2": 10.1}, "structure": {"cell": {"a": 3.133, "c": 15.649}, "sites": [["W", "1a", 0, 0, 0], ["W", "2g", 0, 0, 0.203], ["W", "2g", 0, 0, 0.4055], ["Mo", "2h", 0.5, 0.5, 0.1016], ["Mo", "2h", 0.5, 0.5, 0.3044], ["Cr", "1d", 0.5, 0.5, 0.5]], "relaxed_in": "r²SCAN", "starting_structure": "a calculated one from the Alexandria database"}, "ground_state": {"method": "r²SCAN", "program": "dft", "energy_above_hull_meV_per_atom": 50, "magnetic_order": "none"}, "notes_on_the_results": {"notes": ["The plasma frequency is 6.19 eV in the ab plane and 5.59 along c, with a root mean square of 6.00. On their own k-mesh, these sums have 0.56 states per eV and atom at the Fermi level.", "The resistivity times λ is 8.59 × 10⁻¹⁶ Ω m² in the ab plane and 10.1 along c, with a harmonic mean of 9.06."]}, "run_times": {"this_property": ["r²SCAN single point with band energies (10 atoms, 324 k-points, bands at 63 k-points): 20 s on 4 vCPUs (AMD EPYC).", "r²SCAN single point with band energies, 31 runs (10 atoms, 324 k-points): from 8 s (bands at 144 k-points) to 30 s (bands at 1,148 k-points) on 16 vCPUs, summing to 10 min.", "BoltzTraP2, band interpolation and Boltzmann transport, 5 runs (10 atoms, 10 bands): from 8 s (63 irreducible k-points) to 45 s (2,189 irreducible k-points) on 4 vCPUs (AMD EPYC), summing to 83 s.", "BoltzTraP2, band interpolation and Boltzmann transport, 2 runs (10 atoms, 10 bands): 3.5 min (5,952 irreducible k-points) and 24 min (16,082 irreducible k-points) on 32 vCPUs (AMD EPYC).", "Together these used 17 vCPU-hours."]}}